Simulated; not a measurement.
{"formula": "ZnSnP2", "space_group": "I-42d", "property": "point defect", "of": {"defect": "interstitial Sn"}, "method": {"name": "HSE06 supercell at one k-point, with the atoms held where r²SCAN left them after a search in PBEsol, and corrected for its size", "program": "VASP 6.6.1, with our DFT code for the band gap and the permittivities, and pydefect 0.10.1 for the correction", "known_error": "This sort of defect wasn't checked systematically, but donors' levels deeper than 0.1 eV were 0.3 eV from measured ones on average, and anion vacancies' 0.5 eV."}, "notes": ["Charges from +4 to 0 were calculated, in a supercell of 48 atoms whose images lie 10.6 Å apart. There, at one mean-value k-point, away from Γ, VASP relaxed 20 defect structures with PBEsol, and then, with r²SCAN, the best at each charge that the defect held. A relaxation stops, often at its first step in the second functional, once it is predicted to gain under 4 meV more in the first or 8 meV in the second, and that gain is counted. One that runs out of steps may have up to 50 meV left. The size correction (after Kumagai and Oba) uses a static permittivity of 12.7 to 13.0 by axis.", "The remaining notes are on the crystal's structure and ground state.", "The gap in r²SCAN is typically 20 to 30% too narrow, by our tests."], "caution": "Some of these results are doubtful; see the notes after them.", "values": {"host_band_gap_eV": 1.67, "stable_charges": null, "transition_levels": [{"charges": "+4/+3", "above_valence_band_eV": 0.39, "below_conduction_band_eV": 1.28}, {"charges": "+3/0", "above_valence_band_eV": null, "below_conduction_band_eV": null}]}, "structure": {"cell": {"a": 5.65, "c": 11.325}, "sites": [["Zn", "4a", 0, 0, 0], ["Sn", "4b", 0, 0, 0.5], ["P", "8d", 0.2283, 0.25, 0.125]], "relaxed_in": "r²SCAN", "starting_structure": "a calculated one from the Materials Project"}, "ground_state": {"method": "r²SCAN", "program": "our DFT code", "energy_above_hull_meV_per_atom": 0, "magnetic_order": "none"}, "notes_on_the_results": {"notes": ["VASP then ran HSE06 on five of the defect's structures and on the perfect cell, with the atoms held. Those are the states that were stable in r²SCAN or might become so, and the hybrid hasn't tested any other charge. The valence-band top is the perfect cell's highest level, moved by r²SCAN's step from its k-point to the true top, and the gap of 1.7 eV is HSE06's by our DFT code. These values leave out spin–orbit coupling, which narrows the ground state's gap by 0.02 eV.", "The study in r²SCAN has these doubts. At a charge of +2 the search missed a lower structure, that of the next charge, so its energy and levels aren't settled. That charge may be the lowest in mid-gap, so the energy there isn't settled. The hybrid ran only on its structures, so a level beside a charge of +2 isn't settled here either.", "As the Fermi level rises through the gap, the defect's charge seems to go from +4 to +3, then 0. (+4/+3) lies 0.39 eV above the valence-band top and 1.28 eV below the conduction-band bottom. (+3/0) isn't settled, and came out 0.64 eV above the valence-band top and 1.03 eV below the conduction-band bottom. It takes more than one electron at once (negative U), and there the charge +2 lies 0.02 eV higher and +1 lies 0.18 eV higher. No negative state was found to be stable in the gap.", "Counting from the valence-band top, the study from r²SCAN's energies, in the same gap, has (+4/+3) at 0.26 eV; (+3/0) at 0.57 eV. Not all of that study's levels are settled.", "At a charge of +3, with one unpaired electron and 39% of the atoms' spin on one Zn and one Sn, it has 4 P at 2.50 to 2.55 Å, and one Zn atom has moved 3.1 Å away from it. At a charge of 0, it has 1 P at 2.57 Å, 2 Zn at 2.60 to 2.80 Å and 2 Sn at 2.71 to 2.75 Å, and one P atom has moved 2.5 Å away from it. At a charge of +4, it has 4 P at 2.49 to 2.54 Å, and one Zn atom has moved 3.1 Å away from it.", "No run was made at a negative charge, since the search stops where PBEsol shows no level of the defect's own for more electrons, so such a state isn't ruled out.", "Each charge's spin was chosen in PBEsol, at a k-point that splits degenerate levels, so a higher one may be the true one. Only its likeliest places were calculated, so a lower one may have been missed. At a charge of +3, 0 and +4 it has pushed one Zn so far that it may have taken that atom's site, and left that atom as the interstitial. The two may then cost less apart. Only the nearest neighbours are listed, so longer bonds may be left out."]}, "run_times": {"this_property": ["Our DFT code, r²SCAN single point (8 atoms, 75 k-points): 4 s on 4 vCPUs (AMD EPYC 9R45).", "Our DFT code, HSE06 single point with band energies (8 atoms, 75 k-points, bands at 2 k-points): 29 s on 16 vCPUs (AMD EPYC).", "Our DFT code, r²SCAN single point with band energies (8 atoms, 5×5×5 k-mesh, bands at 4 k-points): 10 s on 4 vCPUs (AMD EPYC).", "Our DFT code, r²SCAN DFPT Γ-point phonons, permittivity and Born charges with their ground state (8 atoms, 147 k-points, 8×8×8 k-mesh for the density and further k-points of its own for the field's response): 30 s on 16 vCPUs (AMD EPYC).", "pydefect, finite-size charge corrections, 22 runs: 2 to 3 s each on 4 vCPUs, summing to 54 s.", "Its runs, timed or not, include those on the perfect crystal, and the semilocal search for the defect's structures."]}}